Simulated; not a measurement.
{"formula": "Sr3AsP", "space_group": "P2_1/c", "property": "electronic permittivity and Born charges", "method": {"name": "HSE06 perturbation theory, with the ions held, on the structure from r²SCAN+rVV10", "program": "dft", "known_error": "In our tests of HSE06 on 19 crystals without moments, the electronic permittivity was typically 2% from the measured one, and at worst 35% too low."}, "notes": ["The indices and the reflectance, at normal incidence, hold well below the gap and above the vibrations, and the polarisability is by Clausius and Mossotti's relation. A single permittivity is a mean over directions, and the single index and the reflectance follow from the mean electronic permittivity. The principal indices are listed lowest first, and the birefringence is their spread.", "Tensors have x along a and y in the plane of a and b, and a Born tensor is that of the atom at its site's listed position, with a row for each direction of the field. An element's sites are numbered in the structure's order.", "The structure's stability wasn't tested in HSE06."], "caution": "Some of these results are doubtful; see the notes after them.", "structure": {"cell": {"a": 8.875, "b": 8.351, "c": 8.576, "beta": 98.25}, "sites": [["Sr", "4e", 0.0609, 0.009, 0.2241], ["Sr", "4e", 0.2775, 0.1129, 0.5882], ["Sr", "4e", 0.3754, 0.6969, 0.4965], ["As", "4e", 0.4166, 0.0727, 0.2639], ["P", "4e", 0.0557, 0.7196, 0.0117]], "relaxed_in": "r²SCAN+rVV10", "starting_structure": "a calculated one from the Alexandria database"}, "values": {"electronic_permittivity": 7.16, "refractive_index": 2.68, "principal_refractive_indices": [2.665, 2.671, 2.69], "birefringence": 0.024, "reflectance_below_the_gap": 0.208, "electronic_polarisability_Å3_per_formula_unit": 25.2, "electronic_permittivity_tensor": [[7.14, 0, 0], [0, 7.23, 0], [0, 0, 7.1]], "born_charges_e": [{"site": "Sr1", "mean": 2.01, "tensor": [[1.64, -0.2, -0.06], [-0.29, 2.25, -0.05], [-0.1, -0.14, 2.13]]}, {"site": "Sr2", "mean": 2.19, "tensor": [[2.71, -0.08, 0.13], [-0.08, 1.99, 0.27], [0.22, 0.43, 1.86]]}, {"site": "Sr3", "mean": 2.12, "tensor": [[2.16, -0.01, -0.06], [-0.03, 2.02, -0.42], [-0.09, -0.33, 2.19]]}, {"site": "As", "mean": -3.04, "tensor": [[-3.09, -0.02, 0.05], [-0.06, -2.9, 0.14], [0.06, 0.01, -3.13]]}, {"site": "P", "mean": -3.28, "tensor": [[-3.42, 0.02, -0.07], [0.01, -3.37, -0.02], [-0.1, -0.05, -3.05]]}]}, "ground_state": {"method": "r²SCAN+rVV10", "program": "dft", "energy_above_hull_meV_per_atom": 30, "magnetic_order": "none"}, "notes_on_the_results": {"notes": ["Those differ slightly, which adds to the error of any difference between the runs, and can by itself fail a check.", "The field's k-mesh was a little too coarse. So HSE06's response is corrected by two thirds of the change that r²SCAN shows from that mesh to a converged one, since HSE06's electronic permittivity changed by about that share in our tests. Uncorrected, the mean electronic permittivity is 6.98.", "Where the gap without exact exchange is narrow or closed, as it is here, HSE06's electronic permittivity can be far off.", "The remaining notes are on the crystal's structure and ground state.", "At its size, the gap in r²SCAN+rVV10 is typically 20 to 40% too narrow, by our tests, and can be under half the real one."]}, "run_times": {"this_property": ["HSE06 single point (20 atoms, 16 k-points): 72 s on 16 vCPUs (Intel Xeon).", "HSE06 DFPT permittivity and Born charges with their ground state (20 atoms, 16 k-points): 55 min on 32 vCPUs (Intel Xeon).", "r²SCAN DFPT permittivity and Born charges with their ground state (20 atoms, 16 k-points): 5.8 min on 16 vCPUs (Intel Xeon).", "r²SCAN DFPT permittivity and Born charges with their ground state (20 atoms, 36 k-points, further k-points of its own for the field's response): 3.2 min on 16 vCPUs (AMD EPYC).", "Together these used 32 vCPU-hours."]}}